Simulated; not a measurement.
{"property": "binding energies and charge levels of a defect pair", "host": "orthorhombic Si₂N₂O", "formula": "Si2N2O", "space_group": "Cmc2_1", "defect": "Al on a site of Si next to O on a site of N", "symbol": "Al_Si–O_N", "method": "The defects' values and the gaps are calculated by DFT, and not measured. The main ones are the hybrid HSE06's, with PBE0's and r²SCAN's beside them where those were obtained. The program is the DFT code, a plane-wave PAW code, at 420 eV, with one mean-value k-point in each supercell. In every functional the cell is held at r²SCAN's lattice, and the host's sites and the distances between them are r²SCAN's. At each charge r²SCAN relaxed many starts in the small cell (sites, bonds made or broken, spins and random moves), and the best of those in the main cell. HSE06 then relaxed the best few at the charges that might be stable, with further starts where a carrier might settle on one atom. PBE0, whose gap is wider, relaxed HSE06's lowest states again. Charged cells have Kumagai and Oba's correction (Phys. Rev. B 89, 195205), by our own code, with the static permittivity. Band edges are the perfect crystal's in the same functional, a hybrid's from a coarse mesh plus r²SCAN's change to a fine one, and they aren't shifted to the measured gap. As a check of the size, r²SCAN's lowest structures were relaxed again in the large cell. There is no spin–orbit coupling, dispersion term or vibrational energy. Each run's spin is collinear and fixed. Open shells with no net spin were tried only on dangling bonds in a covalent crystal, or where some moments had turned over by themselves. Holes on separate anions were mostly tried only with parallel spins, so their net spin is undecided.", "known_error": "Against 60 measured levels of pairs, most of them in Si and none a deep one in an oxide, this method's HSE06 missed by 0.09 eV on average and by at most 0.42, so close levels or spins may be in the wrong order, and 14 of the 60 came out metastable or at or beyond a band's edge. Against 18 measured binding energies HSE06 missed by 0.21 eV on average and by at most 0.74, nearly always binding too strongly. Other functionals' values weren't checked against measurements. Levels in wide-gap oxides and nitrides are probably less sure, since they move with the share of exact exchange. The large cell moved about 95% of r²SCAN's levels and bindings by 0.09 eV or less, though it tends to move a layered host's further. Searching 61 defects again, with three times the random moves, found a lower state in HSE06 for 5 of them, by 0.2 to 0.5 eV, and at 7 of 183 stable charges.", "definitions": "The two parts are nearest neighbours of their kinds of site, and an interstitial lies beside its partner or on an atom beside it. A binding energy is the separate parts' energy less the pair's, so it's positive where they attract. At a fixed charge the parts share it in the cheapest way that their counted states allow, which may leave a hole (h⁺) or an electron (e⁻) to the crystal. At a given Fermi level each has its own stable charge, and electrons come and go at that level. A neutral defect is the lowest of its neutral state and its charged ones with their carriers given to the crystal, at the band's edge or self-trapped. Each charge has the lowest sites, shape and spin that were found for it, so a level may join states on unlike sites. Levels are thermodynamic. Stable charges, structures and unlabelled values are HSE06's. A level at or just beyond an edge is of a localised state, and may lie inside the real gap, above all where HSE06's is too narrow. Another functional's values are for the same charges, from its own valence band, and may lie outside its own gap. They're left out where no such state was obtained in it, or its lowest isn't counted. A state isn't counted if a carrier has over 30% of its weight spread on the far half of the atoms, so shallow, hydrogen-like levels are missing, and such a donor or acceptor shows as charged across the gap. Nor is one in which the host breaks down at an extreme charge, by joining its anions with more holes than the parts bring or by further atoms leaving their sites, though most that have a milder charge's shape do count, as do most pairs with v_O at +2. Such states weren't searched in full. A state's energy is its cell's less the perfect cell's, with its electrons exchanged at the valence band's top and no reservoir for its atoms. Its nearest atoms are in Å from its middle. An atom's moment is the spin in its share of the cell, which can be a neighbour's dangling bond's. A small v is a vacancy.", "notes_with_values_in_HSE06_unless_they_name_another_method": ["Some of these results are doubtful; see the notes after them."], "band_gap_eV": {"HSE06": 6.61, "PBE0": 7.36, "r2SCAN": 5.61}, "binding_energies": {"at_fixed_charge": [{"reaction": "Al_Si(0) + O_N(+1) → Al_Si–O_N(+1)", "binding_eV": {"HSE06": 0.82, "PBE0": 0.82}}, {"reaction": "Al_Si(-1) + O_N(+1) → Al_Si–O_N(0)", "binding_eV": {"HSE06": 1.55, "PBE0": 1.55, "r2SCAN": 1.53, "r2SCAN_in_the_large_cell": 1.53}}, {"reaction": "Al_Si(-1) + O_N(-1) → Al_Si–O_N(-2)", "binding_eV": {"HSE06": -0.32, "PBE0": -0.32, "r2SCAN": -0.3, "r2SCAN_in_the_large_cell": -0.31}}], "by_fermi_level_in_HSE06": [{"fermi_level": "the valence band's top", "reaction": "Al_Si(+1) + O_N(+1) + e⁻ → Al_Si–O_N(+1)", "binding_eV": {"HSE06": 0.77}}, {"fermi_level": "mid-gap", "reaction": "Al_Si(-1) + O_N(+1) → Al_Si–O_N(0)", "binding_eV": {"HSE06": 1.55}}, {"fermi_level": "the conduction band's bottom", "reaction": "Al_Si(-1) + O_N(-3) → Al_Si–O_N(-2) + 2 e⁻", "binding_eV": {"HSE06": -1.13}}], "between_neutral_defects_in_HSE06": {"binding_eV": {"HSE06": 5.44}, "with_their_carriers_in_the_crystal": []}, "further_apart_in_r2SCAN": {"charge": 0, "about": "Some pairings beyond nearest neighbours, on the nearest pair's kinds of site, each relaxed once at its spin, with no search. A negative energy means that it's bound more strongly.", "pairings": [{"sites_apart_Å": 3.21, "energy_above_the_nearest_pair_eV": {"r2SCAN": 0.81}}, {"sites_apart_Å": 3.23, "energy_above_the_nearest_pair_eV": {"r2SCAN": 0.82}}, {"sites_apart_Å": 3.47, "energy_above_the_nearest_pair_eV": {"r2SCAN": 0.82}}, {"sites_apart_Å": 3.89, "energy_above_the_nearest_pair_eV": {"r2SCAN": 0.9}}, {"sites_apart_Å": 3.9, "energy_above_the_nearest_pair_eV": {"r2SCAN": 0.89}}]}}, "stable_charges_in_HSE06": [1, 0, -2], "charge_transition_levels": [{"transition": "(+1/0)", "above_valence_band_eV": {"HSE06": 0.05, "PBE0": 0.43}, "below_conduction_band_in_HSE06_eV": 6.55}, {"transition": "(0/-2)", "above_valence_band_eV": {"HSE06": 5.49, "PBE0": 5.88, "r2SCAN": 4.8, "r2SCAN_in_the_large_cell": 4.79}, "below_conduction_band_in_HSE06_eV": 1.12}], "levels_of_metastable_charges_between": [{"transition": "(0/-1)", "above_valence_band_eV": {"HSE06": 6.06, "r2SCAN": 5.28}, "below_conduction_band_in_HSE06_eV": 0.55}, {"transition": "(-1/-2)", "above_valence_band_eV": {"HSE06": 4.92, "r2SCAN": 4.31}, "below_conduction_band_in_HSE06_eV": 1.69}], "parts_alone": {"Al_Si": {"stable_charges_in_HSE06": [1, 0, -1], "charge_transition_levels": [{"transition": "(+1/0)", "above_valence_band_eV": {"HSE06": 0.05, "PBE0": 0.43}, "below_conduction_band_in_HSE06_eV": 6.55}, {"transition": "(0/-1)", "above_valence_band_eV": {"HSE06": 0.78, "PBE0": 1.16, "r2SCAN": 0.36, "r2SCAN_in_the_large_cell": 0.36}, "below_conduction_band_in_HSE06_eV": 5.83}]}, "O_N": {"stable_charges_in_HSE06": [1, -1, -3], "charge_transition_levels": [{"transition": "(+1/-1)", "above_valence_band_eV": {"HSE06": 4.56, "PBE0": 4.95, "r2SCAN": 3.88, "r2SCAN_in_the_large_cell": 3.87}, "below_conduction_band_in_HSE06_eV": 2.05}, {"transition": "(-1/-3)", "above_valence_band_eV": {"HSE06": 6.2, "PBE0": 6.59, "r2SCAN": 5.52, "r2SCAN_in_the_large_cell": 5.56}, "below_conduction_band_in_HSE06_eV": 0.41}], "levels_of_metastable_charges_between": [{"transition": "(+1/0)", "above_valence_band_eV": {"HSE06": 4.67, "PBE0": 5.06, "r2SCAN": 3.91, "r2SCAN_in_the_large_cell": 3.9}, "below_conduction_band_in_HSE06_eV": 1.94}, {"transition": "(0/-1)", "above_valence_band_eV": {"HSE06": 4.44, "PBE0": 4.84, "r2SCAN": 3.85, "r2SCAN_in_the_large_cell": 3.84}, "below_conduction_band_in_HSE06_eV": 2.17}, {"transition": "(-1/-2)", "above_valence_band_eV": {"HSE06": 6.38, "PBE0": 6.78, "r2SCAN": 5.7, "r2SCAN_in_the_large_cell": 5.75}, "below_conduction_band_in_HSE06_eV": 0.22}, {"transition": "(-2/-3)", "above_valence_band_eV": {"HSE06": 6.01, "PBE0": 6.4, "r2SCAN": 5.34, "r2SCAN_in_the_large_cell": 5.36}, "below_conduction_band_in_HSE06_eV": 0.6}]}}, "states": [{"method": "HSE06", "charge": 2, "stable_for_fermi_levels_eV": null, "net_spin_μB": 2, "structure": "One Al lies on a 4-fold site of Si, with 2 O at 1.68 to 1.84 Å and 2 N at 1.78 to 1.90 Å. One O lies on a 3-fold site of N, with 2 Si at 1.72 to 1.73 Å and 1 Al at 1.84 Å. Those two atoms are 1.84 Å apart. Its largest moments, in μB, are 0.75 on N and 0.69 on N.", "energy_eV": {"HSE06": -84.272}, "of_which_Kumagai_Oba_correction_eV": 0.949}, {"method": "HSE06", "charge": 1, "stable_for_fermi_levels_eV": [0.0, 0.05], "net_spin_μB": 1, "structure": "One Al lies on a 4-fold site of Si, with 2 O at 1.67 to 1.85 Å and 2 N at 1.79 to 1.90 Å. One O lies on a 3-fold site of N, with 2 Si at 1.73 Å and 1 Al at 1.85 Å. Those two atoms are 1.85 Å apart. Its largest moments, in μB, are 0.76 on N.", "energy_eV": {"HSE06": -84.918}, "of_which_Kumagai_Oba_correction_eV": 0.24, "nearest_atoms": ["Al 0.25 0.14 0.88", "O -0.25 -0.14 -0.88", "O 1.88 0.39 1.09", "Si -1.15 1.15 -1.59", "Si 0.19 -1.67 -1.59", "N -0.86 1.30 1.68", "N -0.25 -1.52 1.66"], "next_state_found": {"method": "HSE06", "higher_by_eV": {"HSE06": 0.06}, "net_spin_μB": 1, "structure": "One Al lies on a 4-fold site of Si, with 2 O at 1.67 to 1.85 Å and 2 N at 1.79 to 1.88 Å. One O lies on a 3-fold site of N, with 2 Si at 1.72 to 1.75 Å and 1 Al at 1.85 Å. Those two atoms are 1.85 Å apart. Its largest moments, in μB, are 0.74 on N."}}, {"method": "HSE06", "charge": 0, "stable_for_fermi_levels_eV": [0.05, 5.49], "net_spin_μB": 0, "structure": "One Al lies on a 4-fold site of Si, with 2 O at 1.69 to 1.89 Å and 2 N at 1.80 to 1.81 Å. One O lies on a 3-fold site of N, with 2 Si at 1.72 to 1.73 Å and 1 Al at 1.89 Å. Those two atoms are 1.89 Å apart.", "energy_eV": {"HSE06": -84.863}, "of_which_Kumagai_Oba_correction_eV": 0, "nearest_atoms": ["Al 0.24 0.10 0.91", "O -0.24 -0.10 -0.91", "O 1.87 0.51 1.03", "Si -1.13 1.19 -1.60", "Si 0.19 -1.63 -1.60", "N -0.85 1.35 1.64", "N -0.16 -1.52 1.62"]}, {"method": "HSE06", "charge": -1, "stable_for_fermi_levels_eV": null, "net_spin_μB": 1, "structure": "One Al lies on a 4-fold site of Si, with 2 O at 1.72 to 1.74 Å and 2 N at 1.84 to 1.85 Å. One O lies on a 3-fold site of N, with 1 Si at 1.59 Å and 1 Al at 1.74 Å. Those two atoms are 1.74 Å apart. Its largest moments, in μB, are 0.61 on Si.", "energy_eV": {"HSE06": -78.807}, "of_which_Kumagai_Oba_correction_eV": 0.28}, {"method": "HSE06", "charge": -2, "stable_for_fermi_levels_eV": [5.49, 6.61], "net_spin_μB": 0, "structure": "One O lies between the sites, with 1 Si at 1.59 Å and 1 Al at 1.77 Å. One O lies between the sites, with 2 Si at 1.60 to 1.72 Å. One Al lies on a 4-fold site of Si, with 1 O at 1.77 Å and 3 N at 1.84 to 1.88 Å. A 2-fold site of O is empty, 1.02 Å from the O, 1.51 Å from the O and 1.54 Å from the Al. A 3-fold site of N is empty, 3.55 Å from the O, 1.33 Å from the O and 3.90 Å from the Al. The two empty sites are 2.72 Å apart.", "energy_eV": {"HSE06": -73.889}, "of_which_Kumagai_Oba_correction_eV": 1.008, "nearest_atoms": ["O 0.34 1.33 -0.57", "O -0.59 -0.67 0.53", "Al 1.73 0.27 -0.34", "Si -1.04 0.56 -0.40", "Si -1.34 -1.55 1.80", "Si -2.62 -2.61 -0.09", "N 2.24 -0.05 -2.08", "N 2.89 1.43 0.50", "N 2.13 -1.39 0.45"], "next_state_found": {"method": "HSE06", "higher_by_eV": {"HSE06": 0.17}, "net_spin_μB": 0, "structure": "One Al lies on a 4-fold site of Si, with 2 O at 1.72 Å and 2 N at 1.84 to 1.86 Å. One O lies on a 3-fold site of N, with 1 Si at 1.57 Å and 1 Al at 1.72 Å. One Si lies between the sites, with 1 O at 1.69 Å and 2 N at 1.88 to 1.91 Å. A 4-fold site of Si is empty, 2.88 Å from the Al, 1.88 Å from the O and 1.26 Å from the Si."}}, {"method": "HSE06", "charge": -3, "stable_for_fermi_levels_eV": null, "net_spin_μB": 1, "structure": "One O lies between the sites, with 1 Si at 1.60 Å and 1 Al at 1.78 Å. One O lies between the sites, with 2 Si at 1.62 to 1.80 Å. One Al lies on a 4-fold site of Si, with 1 O at 1.78 Å and 3 N at 1.86 to 1.91 Å. A 2-fold site of O is empty, 1.10 Å from the O, 1.35 Å from the O and 1.42 Å from the Al. A 3-fold site of N is empty, 3.58 Å from the O, 1.56 Å from the O and 3.78 Å from the Al. The two empty sites are 2.72 Å apart. Of the host's other atoms, these have drawn together: Si–Si from 2.96 to 2.48 Å. Its largest moments, in μB, are 0.32 on Si and 0.24 on Si.", "energy_eV": {"HSE06": -66.726}, "of_which_Kumagai_Oba_correction_eV": 2.237}, {"method": "HSE06", "charge": -4, "stable_for_fermi_levels_eV": null, "net_spin_μB": 0, "structure": "One Al lies on a 4-fold site of Si, with 1 O at 1.76 Å, 2 N at 1.86 to 1.87 Å and 1 Si at 2.46 Å. One O lies between the sites, with 2 Si at 1.73 to 1.78 Å. A 3-fold site of N is empty, 1.59 Å from the Al and 1.98 Å from the O. Those two atoms are 2.72 Å apart. Of the host's other atoms, these have drawn together: Si–Si from 2.94 to 2.31 Å.", "energy_eV": {"HSE06": -59.478}, "of_which_Kumagai_Oba_correction_eV": 3.974}], "search": {"charges_tried": [-4, -3, -2, -1, 0, 1, 2], "r2SCAN_relaxations_in_the_small_cell": 313, "r2SCAN_relaxations_in_the_main_cell": 43, "HSE06_relaxations": 27}, "host_crystal": {"lattice": "relaxed in r²SCAN", "primitive_cell_Å": ["0.0000 0.0000 4.8561", "4.4422 2.7507 0.0000", "-4.4422 2.7507 0.0000"], "atoms_Å": ["Si -2.8714 3.5795 4.8557", "Si 2.8714 1.9219 2.4276", "Si 2.8714 3.5795 4.8557", "Si -2.8714 1.9219 2.4276", "O 0.0000 1.1598 0.2482", "O 0.0000 4.3416 2.6763", "N -2.5025 3.4336 3.1812", "N 2.5025 2.0679 0.7531", "N 2.5025 3.4336 3.1812", "N -2.5025 2.0679 0.7531"], "static_permittivity_in_r2SCAN_xx_yy_zz": [5.3, 6.1, 6.4], "supercells": {"small": {"atoms": 80, "nearest_image_Å": 10.4}, "main": {"atoms": 160, "nearest_image_Å": 13.5, "matrix": [[-2, 2, 1], [-2, -2, -1], [0, -2, 1]], "k_point": [0.23, 0.27, -0.25]}, "large": {"atoms": 320, "nearest_image_Å": 17.2}}}, "notes_on_the_results": {"notes_with_values_in_HSE06_unless_they_name_another_method": ["Al_Si–O_N(-2) has more of the host's atoms off their sites than at 0, so its further carriers may be held by the rearranged host as much as by the defect.", "O_N(-3) has more electrons than such parts usually hold, near the conduction band, so some may be the host's own."]}, "run_times": ["search of many r²SCAN relaxations, four at a time, in the small cell, 10 runs (80 atoms): 418 to 1,451 s each on 16 vCPUs (AMD EPYC).", "r²SCAN relaxation, in the main cell, 49 runs: 28 to 355 s each on 8 vCPUs (AMD EPYC, Intel Xeon).", "HSE06 band edges, in the primitive cell (10 atoms): 25 s on 32 vCPUs (AMD EPYC).", "r²SCAN band edges, in the primitive cell, 2 runs (10 atoms): 5 to 22 s each on 32 vCPUs (AMD EPYC).", "HSE06 relaxation, in the main cell, 28 runs: 5 to 15 s each on one H100.", "r²SCAN relaxation, in the large cell, 4 runs: 4 to 8 s each on one H100.", "PBE0 relaxation, in the main cell, 4 runs: 5 to 9 s each on one H100.", "PBE0 band edges, in the primitive cell (10 atoms): 18 s on 32 vCPUs (AMD EPYC)."]}